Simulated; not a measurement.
{"formula": "Zr3Sn2Se8", "space_group": "C2/m", "property": "point defect", "of": {"defect": "Pr on Sn's site"}, "method": {"name": "r²SCAN+rVV10 supercell at one k-point, searched from several starting structures in PBEsol, corrected for its size, and set against HSE06's band edges, with the 4f electrons of Pr held in the core, as many as Pr³⁺ has", "program": "VASP 6.6.1, with our DFT code for the band edges and the permittivity, and pydefect 0.10.1 for the correction", "known_error": "This sort of defect wasn't checked systematically, but donors' levels deeper than 0.1 eV were 0.4 eV from measured ones on average, and anion vacancies' 0.6 eV; any level at which the 4f shell of Pr gains or loses an electron is missing, and so is any charge that needs one; formation energies were 0.5 eV off for Schottky and Frenkel pairs, nearly all in halides, and a like calculation of neutral oxygen vacancies was 0.8 eV off."}, "notes": ["Charges from +1 to −1 were calculated, in a supercell of 52 atoms whose images lie 10.2 Å apart. There, at one mean-value k-point, away from Γ, VASP relaxed ten defect structures with PBEsol, and then, with r²SCAN+rVV10, the best at each charge that the defect held. A relaxation stops, often at its first step in the second functional, once it is predicted to gain under 4 meV more in the first or 8 meV in the second, and that gain is counted. One that runs out of steps may have up to 50 meV left. The size correction (after Kumagai and Oba) uses a static permittivity of 35 to 97 by axis.", "Only the nearest neighbours are listed, so longer bonds may be left out."], "caution": "Some of these results are doubtful; see the notes after them.", "structure": {"cell": {"a": 14.494, "b": 7.68, "c": 6.749, "beta": 107.25}, "sites": [["Zr", "2a", 0, 0, 0], ["Zr", "4h", 0, 0.2623, 0.5], ["Sn", "4i", 0.2513, 0, 0.8341], ["Se", "4i", 0.1093, 0, 0.3982], ["Se", "4i", 0.3835, 0, 0.5614], ["Se", "8j", 0.1119, 0.2426, 0.9013]], "relaxed_in": "r²SCAN+rVV10", "starting_structure": "a calculated one from the Alexandria database"}, "values": {"host_band_gap_eV": 0.9, "stable_charges": [1, 0], "transition_levels": [{"charges": "+1/0", "above_valence_band_eV": 0.9, "below_conduction_band_eV": 0.0, "kind": "shallow donor"}], "formation_energy_with_fermi_level_at_valence_band_top_eV": {"+1": -0.46, "0": 0.43}, "formation_energy_with_fermi_level_in_mid_gap_eV": -0.01, "growth_for_these_energies": {"favours_the_defect": "most", "chemical_potentials_from_elements_at_0_K_eV": {"Pr": -4.23, "Sn": 0.0}, "in_equilibrium_with": ["the phases into which the crystal would decompose, in its place", "elemental Sn", "solid ZrSe₂ from the Materials Project", "solid ZrSnSe₃ (structure by analogy)", "solid Pr₂ZrSe₅ from the Materials Project"]}}, "ground_state": {"method": "r²SCAN+rVV10", "program": "our DFT code", "energy_above_hull_meV_per_atom": 82, "magnetic_order": "none"}, "notes_on_the_results": {"notes": ["Aligned by the mean electrostatic potential, HSE06's valence-band top lies 0.14 eV below r²SCAN+rVV10's, and its conduction-band bottom 0.17 eV above r²SCAN+rVV10's, whose gap is 0.59 eV with the supercell's settings. These values leave out spin–orbit coupling, which hardly changes the ground state's gap. Unless it is said below, a deep level stays put while those edges move, so its depth changes by that edge's shift.", "The level (+1/0) is shallow: no deeper state of its electron was found by a search that began in PBEsol, and a hydrogen-like model with a calculated band mass of 0.4 free-electron masses binds it by under 0.01 eV.", "At a charge of +1, it has 6 Se at 2.93 to 3.01 Å, where Sn had 6 Se at 2.88 to 3.05 Å.", "These energies put the crystal 82 meV per atom above its competing phases of other formulas, so it is taken as level with them, which narrows the chemical potentials' range or fixes them.", "The 4f electrons of Pr are held in the core, so any band edge, level or trapping that they would bring is left out. At a charge of −1 the extra electrons spread widely from each of the search's usual starting structures that settled in PBEsol, whose conduction band lies too low. So four distorted starting structures were relaxed again at a k-point where that band lies 0.22 eV higher. None gave a settled structure with those electrons localised in the gap. A DX centre isn't ruled out.", "With the Fermi level less than 0.46 eV above the valence-band top its energy is below zero, so it would form until it had pushed the Fermi level back. No growth is in equilibrium with so unstable a crystal. Its own atoms' chemical potentials are on average 0.08 eV higher than those that are used, and one element's may be many times that, which would shift the formation energies, but not the levels.", "The remaining notes are on the crystal's structure and ground state.", "At its size, the gap in r²SCAN+rVV10 is typically 20 to 40% too narrow, by our tests, and can be under half the real one."]}, "run_times": {"this_property": ["Our DFT code, r²SCAN single point, 2 runs (13 atoms): 13 s (30 k-points) and 20 s (120 k-points) on 4 vCPUs (Intel Xeon).", "Our DFT code, r²SCAN single point with band energies, 2 runs (13 atoms, 72 k-points): 12 s (bands at 37 k-points) and 16 s (bands at 117 k-points) on 16 vCPUs (AMD EPYC).", "Our DFT code, r²SCAN single point with band energies, 2 runs (13 atoms): 17 s (60 k-points, bands at 4 k-points) and 19 s (72 k-points, bands at 17 k-points) on 4 vCPUs.", "Our DFT code, HSE06 single point with band energies (13 atoms, 48 k-points, bands at 3 k-points): 7.1 min on 16 vCPUs (Intel Xeon).", "Our DFT code, r²SCAN DFPT Γ-point phonons, permittivity and Born charges with their ground state (13 atoms, 72 k-points, 252-point k-mesh for the density and further k-points of its own for the field's response): 5.4 min on 16 vCPUs (Intel Xeon).", "pydefect, finite-size charge corrections, 9 runs: 2 s each on 4 vCPUs (AMD EPYC), summing to 18 s.", "Its runs, timed or not, include those on the perfect crystal, and any on an element, but not those behind its hull of competing phases."]}}